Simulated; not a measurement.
{"material": "amorphous Si₃N₄", "defect": "Pb in place of Si", "method": "These results are calculated by density functional theory, in the hybrid HSE06 unless a key names another functional. The film is modelled by 6 periodic cells, with no surface, which were chosen from 32 for a low energy, a wide gap and few dangling bonds. First learned NEP potentials quenched them from the melt at about 20 K/ps and a chosen density, with springs against gas molecules, and the learned PET-MAD-S 1.6 annealed those. r²SCAN then aged each by keeping whichever of over 100 local disturbances lowered it, and r²SCAN+rVV10 relaxed it to zero stress. Plain r²SCAN then relaxed its atoms once more. Each site is a random Si atom of a cell. The film only relaxes about the defect, and isn't melted or annealed with it, so an impurity that was there during growth may be bonded otherwise. Our plane-wave PAW DFT code relaxed each charge at fixed volume and spin, first in r²SCAN (500 eV) from distorted starts and from the neighbouring charges' structures, and then in HSE06 (450 eV) from the best of those, at Γ. Spin–orbit coupling and zero-point motion are left out. Charged cells have Kumagai and Oba's correction, and vertical levels that of Gake et al., both in our own code, with the film's dielectric constants from perturbation theory in r²SCAN, at Γ in one to three of its cells.", "known_error": "In our tests, mostly on vacancies, H and main-group guests in oxides and nitrides, a site's thermodynamic level in HSE06 moved by 0.05 eV in VASP at the same structures (root mean square), by 0.2 in a cell four times as large, and by 0.2 with 60% more starts, which moved a mean of six sites by 0.1. Most hardly moved, and a few by 1 eV or more. Those starts moved HSE06's vertical levels by 0.4 eV, and formation energies in both HSE06 and r²SCAN by 0.2, apart from two sites in Si₃N₄. Where we compared them, HSE06's gaps of such cells lay from about 1.5 eV under measured ones (SiO₂ and AlN) to about 1 over (Nb₂O₅), so whether a level near an edge is in a real film's gap isn't settled.", "check_against_measurements": "We found no measured level of an identified defect in an amorphous nitride. In HSE06, eleven vertical levels in amorphous oxides were 0.9 eV from measured absorption, photoemission and detrapping energies (root mean square), which misses our bar of 0.6, though an absorption also has the attraction that these leave out. The error in a change was 1.2 eV, against 2.1 for predicting none. HSE06's thermodynamic levels in two silicate glasses failed against redox potentials in melts: under 80% of pairs were in order, and changes were worse than predicting none. A melt compensates each charge and these cells don't, and the errors follow the defect's charge, by about 1 eV for each unit.", "definitions": "A level is the Fermi level at which two relaxed charges are equal in energy, whatever barrier lies between them. A vertical level keeps the atoms of its first charge, and has no attraction between electron and hole. Each method's edges are its own highest filled and lowest empty levels of the same cell with nothing added. They can be tail states, and they and the film's own traps can lie on the miscoordinated atoms that a fast quench leaves. U is the level at which a charge gains an electron less that at which it loses one. It is given only at sites where every carrier is on or beside the defect, and the spin on the Pb changes in both steps with no bond between anions made or broken, so its mean needn't be the difference of the mean levels. A carrier counts as spread if under about half of it lies in a sphere of 15 atoms' volume. So small a cell can't hold a shallow, hydrogen-like state. A state with no unpaired electron is spin-restricted. Each method has its own state of each charge, which is the lowest that it found, except that one with a spread carrier has to be 0.7 eV lower to count, and one with a carrier trapped elsewhere 0.5 eV. Charges that weren't tried can be lower, as the film itself can trap further carriers. A bond is any contact within 0.45 Å of the covalent radii's sum that no third atom bridges at over 80°. Formation energies have the Fermi level at the method's own valence edge, and exchange atoms with fcc Pb and Si. They leave out what the glass itself gained, where undoing the defect shows a gain. If the Pb held all the change, its formal valence would be the charge plus 4. An atom's spin or share is that in its Voronoi cell.", "charges_tried": ["+1", "0", "−1", "−2"], "site": "2 of 6", "place_angstrom": [6.51, 7.19, 5.89], "bonds_of_the_Si_that_was_there_in_r2scan": "N at 1.72, N at 1.75, N at 1.80, N at 1.83, N at 2.04 Å", "the_host_cells_atoms_by_number_of_bonds_in_r2scan": {"N": {"2": 1, "3": 60, "4": 3}, "Si": {"4": 46, "5": 2}}, "structure_before_relaxing_made_from_the_r2scan_host": {"lattice_angstrom": [[10.619, -0.158, -0.106], [-0.158, 10.69, -0.141], [-0.106, -0.141, 10.479]], "positions_angstrom": {"N1": [0.55, 4.46, 7.62], "N2": [4.6, 6.64, 1.6], "N3": [0.06, 0.04, 9.48], "N4": [8.17, 7.61, 5.54], "N5": [5.01, 1.41, 7.91], "N6": [9.99, 6.92, 7.73], "N7": [3.79, 0.19, 2.84], "N8": [1.54, 6.43, 2.78], "N9": [5.34, 2.45, 2.53], "N10": [9.63, 4.79, 9.61], "N11": [8.57, 9.39, 0.23], "N12": [2.85, 2.61, 3.83], "N13": [8.96, 4.4, 1.33], "N14": [6.06, 8.9, 1.23], "N15": [9.39, 5.34, 3.94], "N16": [0.97, 1.73, 7.36], "N17": [8.9, 1.53, 7.37], "N18": [7.3, 2.91, 9.3], "N19": [1.65, 4.62, 5.12], "N20": [2.07, 8.1, 8.61], "N21": [0.48, 9.07, 1.73], "N22": [0.34, 3.34, 2.8], "N23": [2.88, 5.61, 7.9], "N24": [4.03, 3.67, 6.18], "N25": [1.42, 6.94, 6.08], "N26": [4.28, 9.87, 5.14], "N27": [3.47, 9.45, 0.34], "N28": [5.15, 1.53, 4.97], "N29": [1.36, 10.52, 4.1], "N30": [-0.05, 8.21, 4.43], "N31": [8.09, 2.64, 3.16], "N32": [10.11, 2.69, 4.92], "N33": [9.4, 1.93, 0.3], "N34": [3.03, 3.09, 8.62], "N35": [6.72, 2.96, 6.47], "N36": [8.3, 8.12, 2.8], "N37": [1.63, 1.11, 1.49], "N38": [6.93, 7.29, 7.66], "N39": [3.98, 5.3, 3.74], "N40": [2.85, 8.22, 4.15], "N41": [4.43, 7.19, 9.51], "N42": [4.89, 9.41, 8.45], "N43": [5.58, 4.73, 8.1], "N44": [5.77, 7.71, 4.06], "N45": [2.2, 6.57, 0.4], "N46": [4.1, 1.62, 0.25], "N47": [9.72, 0.06, 5.54], "N48": [6.36, 5.55, 5.37], "N49": [7.35, 0.08, 9.34], "N50": [6.81, -0.2, 6.52], "N51": [6.74, 5.3, 2.7], "N52": [0.83, 9.57, 6.78], "N53": [9.88, 0.44, 2.74], "N54": [7.0, 0.95, 1.13], "N55": [2.98, 3.95, 1.55], "N56": [4.83, 7.48, 6.45], "N57": [7.17, 5.92, -0.07], "N58": [9.87, 6.99, 0.83], "N59": [8.34, 4.55, 7.32], "N60": [5.41, 4.22, 0.36], "N61": [8.78, 9.35, 7.65], "N62": [2.68, 0.18, 8.81], "N63": [6.59, 10.54, 3.47], "N64": [0.72, 2.88, 10.04], "Si65": [0.19, 9.79, 5.16], "Si66": [4.62, 8.1, 0.63], "Si67": [0.58, 10.62, 2.52], "Si68": [3.36, 0.32, 1.18], "Si69": [1.91, 2.86, 2.38], "Si70": [5.16, 2.37, 6.41], "Si71": [6.01, 0.01, 8.06], "Si72": [3.22, 4.07, 4.69], "Si73": [8.54, 7.73, 7.23], "Si74": [5.89, 0.03, 5.09], "Si75": [6.84, 1.52, 2.72], "Si76": [4.31, 8.19, 5.04], "Si77": [7.69, 1.59, 10.31], "Si78": [8.51, -0.06, 6.72], "Si79": [5.98, 5.63, 1.19], "Si80": [5.6, 5.83, 3.87], "Si81": [3.21, 9.35, 9.07], "Si82": [0.13, 4.29, 4.31], "Si83": [1.45, 7.29, 4.33], "Si84": [6.7, 8.83, 2.92], "Si85": [3.69, 1.57, 9.02], "Si86": [9.71, 1.98, 3.33], "Si87": [8.93, 9.93, 9.21], "Si88": [9.95, 3.58, 0.15], "Si89": [8.23, 4.39, 2.87], "Si90": [1.65, 5.39, 6.66], "Si91": [4.47, 3.08, 1.15], "Si92": [3.94, 4.32, 7.79], "Si93": [1.3, 3.11, 8.44], "Si94": [10.22, 1.64, 6.21], "Si95": [6.99, 10.07, 0.37], "Si96": [4.25, 1.71, 3.57], "Si97": [9.39, 8.5, 1.46], "Si98": [3.05, 5.73, 2.02], "Si99": [9.09, 7.19, 4.14], "Si100": [0.37, 1.46, 0.15], "Si101": [1.14, 0.17, 8.07], "Si102": [8.85, 5.76, 0.32], "Si103": [7.93, 2.86, 7.65], "Si104": [2.77, 6.66, 9.3], "Si105": [0.94, 7.31, 1.36], "Si106": [5.31, 7.75, 8.09], "Si107": [6.71, 4.64, 6.7], "Si108": [2.96, 9.94, 4.0], "Si109": [6.38, 4.36, 9.57], "Si110": [0.9, 7.96, 7.35], "Si111": [9.78, 5.19, 8.0], "Pb112": [6.51, 7.19, 5.89]}}, "gap_in_hse06_ev": 4.48, "gap_in_r2scan_ev": 3.59, "levels": [{"charges": "+1/0", "above_valence_edge_in_hse06_ev": 0.4, "below_conduction_edge_in_hse06_ev": 4.08, "above_valence_edge_in_r2scan_ev": -0.1, "notes_on_hse06": ["Here a carrier lies mainly on the film's atoms beyond the defect's first neighbours at charge +1, in a trap that the film has anyway or that the defect made."]}, {"charges": "0/−1", "above_valence_edge_in_hse06_ev": 2.45, "below_conduction_edge_in_hse06_ev": 2.03, "above_valence_edge_in_r2scan_ev": 1.71}, {"charges": "−1/−2", "above_valence_edge_in_hse06_ev": 2.37, "below_conduction_edge_in_hse06_ev": 2.11, "above_valence_edge_in_r2scan_ev": 1.77}, {"charges": "0/−2", "above_valence_edge_in_hse06_ev": 2.41, "below_conduction_edge_in_hse06_ev": 2.07, "above_valence_edge_in_r2scan_ev": 1.74}], "vertical_levels": [{"from_charge": "0", "to_charge": "−1", "above_valence_edge_in_hse06_ev": 3.95, "below_conduction_edge_in_hse06_ev": 0.53}, {"from_charge": "−1", "to_charge": "0", "above_valence_edge_in_hse06_ev": 1.26, "below_conduction_edge_in_hse06_ev": 3.22}, {"from_charge": "−1", "to_charge": "−2", "above_valence_edge_in_hse06_ev": 3.32, "below_conduction_edge_in_hse06_ev": 1.16}, {"from_charge": "−2", "to_charge": "−1", "above_valence_edge_in_hse06_ev": 1.56, "below_conduction_edge_in_hse06_ev": 2.92}], "u_by_charge_in_hse06_ev": {"−1": -0.08}, "states_in_hse06": [{"charge": "+1", "unpaired_electrons": 1, "carriers": "some trapped elsewhere in the film", "lowest_of_the_charges_tried_at_fermi_levels": "below 0.40 eV", "formation_energy_in_r2scan_ev": 8.47, "correction_included_in_hse06_ev": 0.42, "bonds_of_the_added_Pb": "N at 2.01, N at 2.10, N at 2.14, N at 2.19, N at 2.21 Å", "atoms_with_most_spin": [{"atom": "N53", "spin": 0.74, "from_the_added_atom_angstrom": 5.7, "bonds": "Si at 1.72, Si at 1.73 Å"}], "other_minima": [{"uncorrected_energy_over_this_in_hse06_ev": 0.32, "unpaired_electrons": 1}, {"uncorrected_energy_over_this_in_hse06_ev": 0.54, "unpaired_electrons": 1, "carriers": "on or beside the defect"}, {"uncorrected_energy_over_this_in_hse06_ev": 0.56, "unpaired_electrons": 1, "carriers": "on or beside the defect"}], "unpaired_electrons_tried_in_either_method": [1], "starts": {"HSE06": 4, "r²SCAN": 14}, "largest_force_ev_per_angstrom": 0.018, "relaxed_positions_of_atoms_that_moved_over_0.15_angstrom": {"N4": [8.65, 7.64, 5.69], "N6": [10.06, 6.92, 7.92], "N30": [0.04, 8.25, 4.3], "N33": [9.44, 1.87, 0.43], "N38": [7.03, 7.45, 7.98], "N44": [5.61, 7.75, 3.9], "N48": [6.34, 5.42, 5.27], "N56": [4.66, 7.5, 6.58], "Si73": [8.65, 7.76, 7.44], "Pb112": [6.65, 7.43, 5.79]}}, {"charge": "0", "unpaired_electrons": 0, "lowest_of_the_charges_tried_at_fermi_levels": "above 0.40 eV and below 2.41 eV", "formation_energy_in_r2scan_ev": 8.37, "bonds_of_the_added_Pb": "N at 2.01, N at 2.10, N at 2.15, N at 2.18, N at 2.22 Å", "unpaired_electrons_tried_in_either_method": [0], "starts": {"HSE06": 1, "r²SCAN": 8}, "largest_force_ev_per_angstrom": 0.029, "relaxed_positions_of_atoms_that_moved_over_0.15_angstrom": {"N4": [8.65, 7.63, 5.69], "N6": [10.06, 6.92, 7.92], "N30": [0.03, 8.25, 4.3], "N38": [7.02, 7.44, 7.97], "N44": [5.61, 7.75, 3.89], "N48": [6.33, 5.44, 5.28], "N56": [4.65, 7.5, 6.57], "Si73": [8.64, 7.75, 7.45], "Pb112": [6.65, 7.45, 5.79]}}, {"charge": "−1", "unpaired_electrons": 1, "carriers": "on or beside the defect", "formation_energy_in_r2scan_ev": 10.08, "correction_included_in_hse06_ev": 0.01, "bonds_of_the_added_Pb": "N at 2.10, N at 2.26, N at 2.29, N at 2.31, N at 2.36 Å", "atoms_with_most_spin": [{"atom": "Pb112", "spin": 0.25}, {"atom": "N44", "spin": 0.21, "from_the_added_atom_angstrom": 2.3, "bonds": "Si at 1.81, Si at 1.86, Si at 1.91, Pb at 2.29 Å"}, {"atom": "N4", "spin": 0.2, "from_the_added_atom_angstrom": 2.1, "bonds": "Si at 1.68, Si at 1.71, Pb at 2.10 Å"}, {"atom": "N56", "spin": 0.12, "from_the_added_atom_angstrom": 2.4, "bonds": "Si at 1.65, Si at 1.72, Pb at 2.36 Å"}], "unpaired_electrons_tried_in_either_method": [1], "starts": {"HSE06": 1, "r²SCAN": 12}, "largest_force_ev_per_angstrom": 0.006, "relaxed_positions_of_atoms_that_moved_over_0.15_angstrom": {"N4": [8.77, 7.39, 5.77], "N6": [10.08, 6.93, 8.02], "N25": [1.26, 6.91, 6.08], "N30": [0.01, 8.26, 4.26], "N38": [7.0, 7.4, 7.94], "N44": [5.5, 7.72, 3.77], "N56": [4.58, 7.48, 6.57], "Si73": [8.63, 7.68, 7.46], "Si107": [6.72, 4.8, 6.7], "Pb112": [6.73, 7.88, 5.69]}}, {"charge": "−2", "unpaired_electrons": 0, "carriers": "on or beside the defect", "lowest_of_the_charges_tried_at_fermi_levels": "above 2.41 eV", "formation_energy_in_r2scan_ev": 11.85, "correction_included_in_hse06_ev": 0.42, "bonds_of_the_added_Pb": "N at 2.18, N at 2.38, N at 2.39, N at 2.40, N at 2.53, Si at 2.94 Å", "unpaired_electrons_tried_in_either_method": [0, 2], "starts": {"HSE06": 1, "r²SCAN": 19}, "largest_force_ev_per_angstrom": 0.017, "relaxed_positions_of_atoms_that_moved_over_0.15_angstrom": {"N4": [8.82, 7.26, 5.8], "N6": [10.09, 6.94, 8.07], "N25": [1.24, 6.91, 6.08], "N30": [0.0, 8.26, 4.25], "N35": [6.73, 3.14, 6.45], "N38": [7.0, 7.37, 7.92], "N44": [5.46, 7.71, 3.72], "N48": [6.41, 5.74, 5.36], "N50": [6.84, 0.1, 6.57], "N56": [4.54, 7.47, 6.56], "Si73": [8.62, 7.64, 7.44], "Si99": [9.22, 7.08, 4.21], "Si107": [6.72, 4.88, 6.71], "Pb112": [6.82, 8.09, 5.65]}}]}